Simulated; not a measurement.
{"formula": "Cs2Pt3Se4", "space_group": "Fmmm", "property": "quasiparticle band gap", "method": {"name": "G₀W₀ from r²SCAN, without phonons or spin–orbit coupling, but for the values that name the coupling", "program": "dft", "known_error": "In our tests on nine compounds of Fe, Co, Ni, Ru or Pt without moments, whose gaps are under 3 eV, G₀W₀ from r²SCAN missed the measured gap by 0.25 eV on average, and was usually too wide."}, "notes": ["For the gap with spin–orbit coupling, each band edge is moved as the coupling moves it in r²SCAN.", "The DFT code gives the quasiparticle levels, and our own scripts extrapolate them in plane waves and k-points and interpolate them onto a denser mesh of k-points.", "Coordinates of k are in the reciprocal axes of the conventional cell."], "values": {"band_gap_eV": 2.29, "gap_type": "indirect", "valence_top_at": "zone-boundary point k = (0, 1, 1)", "conduction_bottom_at": "near k = (0.42, 0.04, 1)", "least_direct_gap_eV": 2.4, "least_direct_gap_at": "zone-boundary point k = (0, 1, 1)", "numerical_error_eV": 0.06, "quasiparticle_weight_at_valence_top": 0.76, "quasiparticle_weight_at_conduction_bottom": 0.78, "gap_between_the_same_states_in_r²SCAN_eV": 1.47, "gap_between_the_same_states_with_bare_exchange_eV": 7.8, "band_gap_with_spin_orbit_eV": 2.27, "least_direct_gap_with_spin_orbit_eV": 2.37}, "structure": {"cell": {"a": 6.613, "b": 11.379, "c": 13.627}, "sites": [["Cs", "8i", 0, 0, 0.3525], ["Pt", "4a", 0, 0, 0], ["Pt", "8e", 0.25, 0.25, 0], ["Se", "16m", 0, 0.1674, 0.1157]], "relaxed_in": "r²SCAN+rVV10", "starting_structure": "a calculated one from the Materials Project"}, "ground_state": {"method": "r²SCAN+rVV10", "program": "dft", "energy_above_hull_meV_per_atom": 0, "band_gap_eV": 1.44, "band_gap_with_spin_orbit_eV": 1.42, "magnetic_order": "none"}, "notes_on_the_results": {"notes": ["G₀W₀ starts from r²SCAN without rVV10, whose gap on this structure is 1.47 eV.", "On 64 k-points, with the screening and the empty bands cut off at 100 eV, G₀W₀'s gap is an unconverged 2.14 eV. Extrapolating the mesh, from 32 and 64 points, changes that by 0.00 eV. Extrapolating the basis, by runs with harder PAW files and cutoffs of up to 260 eV on a coarser mesh, and by a remainder that is fitted to higher cutoffs in small cells, changes it by +0.14 eV. An edge lies between the mesh's points, where the correction is interpolated. The numerical error is about ±0.06 eV, mostly from the basis."]}, "run_times": {"this_property": ["G₀W₀@r²SCAN quasiparticle energies with their ground state, 3 runs (9 atoms): from 24 s (32 k-points, 650 bands, 100 eV screening cutoff) to 50 s (4 k-points, 2,509 bands, 260 eV screening cutoff) on 16 vCPUs, summing to 1.7 min.", "G₀W₀@r²SCAN quasiparticle energies with their ground state, 3 runs (9 atoms, 4 k-points): from 20 s (650 bands, 100 eV screening cutoff) to 1.7 min (1,302 bands, 165 eV screening cutoff) on 4 vCPUs (Intel Xeon), summing to 2.9 min.", "r²SCAN+rVV10 single point with band energies, 2 runs (9 atoms, 32 k-points): 8 s (bands at 2 k-points) and 30 s (bands at 17 k-points) on 4 vCPUs (Intel Xeon).", "r²SCAN single point, 2 runs (9 atoms): 9 s (32 k-points) and 20 s (189 k-points) on 4 vCPUs (AMD EPYC).", "r²SCAN single point with band energies, 3 runs (9 atoms, 32 k-points): from 14 s (bands at 32 k-points) to 22 s (bands at 74 k-points) on 4 vCPUs (AMD EPYC), summing to 51 s.", "r²SCAN+SOC single point with band energies (9 atoms, 32 k-points, with a search for the band edges over many further k-points): 10 s on 16 vCPUs (AMD EPYC).", "r²SCAN single point with band energies (9 atoms, 32 k-points, bands at 2 k-points): 9 s on 4 vCPUs (Intel Xeon).", "Together these used 50 vCPU-minutes."]}}